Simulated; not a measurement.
{"formula": "MgSn2O5", "space_group": "Cmcm", "property": "point defect", "of": {"defect": "Fe on Sn's site"}, "method": {"name": "HSE06 supercell at one k-point, with the atoms held where r²SCAN left them after a search in PBEsol, and corrected for its size", "program": "VASP 6.6.1, with our DFT code for the band gap and the permittivities, and pydefect 0.10.1 for the correction", "known_error": "Twelve levels of V to Ni in five semiconductors, none an oxide or halide, lay 0.2 eV too near the valence band on average and up to 0.75."}, "notes": ["Charges from +4 to −4 were calculated, in a supercell of 80 atoms whose images lie 10.2 Å apart. There, at one mean-value k-point, away from Γ, VASP relaxed 47 defect structures with PBEsol, and then, with r²SCAN, the best at each charge that the defect held. A relaxation stops, often at its first step in the second functional, once it is predicted to gain under 4 meV more in the first or 8 meV in the second, and that gain is counted. One that runs out of steps may have up to 50 meV left. The size correction (after Kumagai and Oba) uses a static permittivity of 8.1 to 10.8 by axis.", "VASP then ran HSE06 on seven of the defect's structures and on the perfect cell, with the atoms held. Those are the states that were stable in r²SCAN or might become so, with any other spin that lay lowest in PBEsol but that neither of the two could hold, and the hybrid hasn't tested any other charge. The valence-band top is the perfect cell's highest level, moved by r²SCAN's step from its k-point to the true top, and the gap of 3.6 eV is HSE06's by our DFT code. These values leave out spin–orbit coupling, which hardly changes the ground state's gap.", "Only the nearest neighbours are listed, so longer bonds may be left out.", "The remaining notes are on the crystal's structure and ground state.", "The gap in r²SCAN is typically 20 to 30% too narrow, by our tests."], "caution": "Some of these results are doubtful; see the notes after them.", "values": {"host_band_gap_eV": 3.6, "stable_charges": [1, 0, -1], "further_charges_may_be_stable": true, "transition_levels": [{"charges": "+1/0", "above_valence_band_eV": 0.61, "below_conduction_band_eV": 2.99}, {"charges": "0/-1", "above_valence_band_eV": 1.48, "below_conduction_band_eV": 2.12}]}, "structure": {"cell": {"a": 3.941, "b": 10.319, "c": 10.214}, "sites": [["Mg", "4c", 0, 0.1877, 0.25], ["Sn", "8f", 0, 0.1356, 0.5666], ["O", "4c", 0, 0.7745, 0.25], ["O", "8f", 0, 0.0516, 0.1151], ["O", "8f", 0, 0.3059, 0.0642]], "relaxed_in": "r²SCAN", "starting_structure": "a calculated one from the Materials Project"}, "ground_state": {"method": "r²SCAN", "program": "our DFT code", "energy_above_hull_meV_per_atom": 57, "magnetic_order": "none"}, "notes_on_the_results": {"notes": ["As the Fermi level rises through the gap, the defect's charge goes from +1 to 0, then −1. (+1/0) lies 0.61 eV above the valence-band top and 2.99 eV below the conduction-band bottom. (0/−1) lies 1.48 eV above the valence-band top and 2.12 eV below the conduction-band bottom.", "Counting from the valence-band top, the study from r²SCAN's energies, in the same gap, has (+1/0) at 1.34 eV; (0/−1) at 2.13 eV.", "At a charge of −1, with five unpaired electrons and 87% of the atoms' spin on one Fe, it has 6 O at 1.90 to 2.31 Å, where Sn had 6 O at 1.99 to 2.21 Å. At a charge of 0, with four unpaired electrons and 89% of the atoms' spin on one Fe, it has 6 O at 1.81 to 2.16 Å, where Sn had 6 O at 1.99 to 2.21 Å. At a charge of +1, with three unpaired electrons and 88% of the atoms' spin on one Fe, it has 6 O at 1.77 to 1.99 Å, where Sn had 6 O at 1.99 to 2.21 Å.", "In HSE06 some of the charge is in a band at a charge of −4, so that state is left out.", "At a charge of +2, +4 and +3 the run of a structure that isn't among the stable ones in r²SCAN didn't finish soundly, and is left out.", "Where Fe has a partly filled d or f shell, its levels are less sure, since its structures and spins come from semilocal functionals, and a hybrid too can misplace such a shell. At a charge of +2 a state with four unpaired electrons lay lowest in PBEsol, but had some of its charge in a band. So the one that was kept, with no unpaired electrons, may be an excited state, and that charge more stable than it seems. At a charge of +3 a state with five unpaired electrons lay lowest in PBEsol, but had some of its charge in a band. So the one that was kept, with one unpaired electron, may be an excited state, and that charge more stable than it seems.", "HSE06 often makes so wide a gap too narrow, by a few tenths of an eV or, in the widest, by over 2 eV, so levels may lie further from one edge or both than is given, and one just inside the true gap may be missed."]}, "run_times": {"this_property": ["Our DFT code, r²SCAN single point (16 atoms, 48 k-points): 13 s on 4 vCPUs (Intel Xeon Platinum 8488C).", "Our DFT code, HSE06 single point with band energies (16 atoms, 81 k-points, bands at 3 k-points): 86 s on 16 vCPUs (AMD EPYC).", "Our DFT code, r²SCAN single point with band energies (16 atoms, 96 k-points, bands at 4 k-points): 8 s on 4 vCPUs (Intel Xeon 6975P-C).", "Our DFT code, r²SCAN DFPT Γ-point phonons, permittivity and Born charges with their ground state (16 atoms, 80 k-points, further k-points of its own for the field's response): 88 s on 4 vCPUs (Intel Xeon 6975P-C).", "pydefect, finite-size charge corrections, 56 runs: 2 to 3 s each on 4 vCPUs (AMD EPYC), summing to 2.4 min.", "Its runs, timed or not, include those on the perfect crystal, and the semilocal search for the defect's structures."]}}